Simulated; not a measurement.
{"fragment": "PF3", "formula": "PF3", "covered_by": "I*, 4 in the cell, or 4.0 a nm²", "face": "Rh(111)", "about": "Part of a network of reactions for the thermal atomic layer deposition of Rh on itself. The slab was cut from the crystal at rev-vdW-DF2's lattice (a = 3.811 Å), and is 6.6 Å thick, with its lowest 50% of atoms held. In rev-vdW-DF2's tests of this slab with Cl, CO and an adatom, a finer k-mesh than the energies' moved an energy of adsorption by up to 0.01 eV (0.6%), a wider cell (where the site was the same) by 0.04 eV (2.1%), and more held layers by 0.06 eV (3.0%), where the percentages are of those energies' mean size. The clean slab has no moment in rev-vdW-DF2, but r²SCAN+rVV10 has a magnetic state that is 3 meV an atom lower, which isn't used.", "method": "Plane-wave PAW DFT in our DFT code. rev-vdW-DF2 made the structures and vibrations, from starts that learned potentials proposed, and r²SCAN+rVV10, optB88-vdW and RPBE are single points on those structures. optB88-vdW is close kin to rev-vdW-DF2, so their agreement shows little. RPBE has no dispersion, so it binds large fragments too weakly, to the slab and to each other. A star marks what is adsorbed. Energies are electronic, with no zero-point energy unless they say so. PET-MAD ran with D3 dispersion. The slab is Rh64, with its lowest 32 atoms held, in a cell of 1.01 nm² by 22.5 Å, with a dipole correction. Its k-mesh is 2×2 shifted for structures and 3×3 shifted for energies, which are extrapolated from a Gaussian smearing of 0.2 eV. Each energy had a search for lower electronic states. rev-vdW-DF2's also tested for a magnet, and the other methods have spin only where it found one. In a bond or a structure the slab's atoms are marked (s) and the layer's (l), and z is from the slab's highest atom under the layer alone. Atoms count as bonded within 1.22 times the sum of their covalent radii plus 0.1 Å, and hollows of different stacking aren't told apart. Wavenumbers are with the slab held still, so by the reduced mass the stretch of a bond to one of its atoms is too low, by up to about half where that atom is much the lighter. The layer is held still too, so the stretch of a heavy atom's bond to one of its light atoms can be several times too low. The layer's copies are spectators, and whatever the equation names is added to them. Every structure has that same count, which stay whole on the slab but are arranged anew, and its energy is taken against the layer alone, as its own search arranged it, which needn't be the lowest way. What is added can squeeze the spectators into the rest of a small cell, which can cost more than on a wide face at this coverage. Only a metal atom that is added, bare or in a complex, may bond to spectators, and not if one of its ligands is their like. Any other bond to one counts as another species, and so as another step. Whether such a layer would form, or last at a process's temperature, isn't tested here.", "the_layer_alone_in_rev-vdW-DF2": {"copies_by_their_bonds": {"I to 3 Rh": 4}}, "known_errors": ["Against 9 binding energies of H, O and small molecules on Ru, Rh and Ir, derived from measurements, the mean absolute error was 0.33 eV (29% of the mean size) in rev-vdW-DF2, 0.49 (43%) in r²SCAN+rVV10, 0.33 (29%) in optB88-vdW and 0.29 (25%) in RPBE. In rev-vdW-DF2, all of them were too strong. RPBE's error is mostly that of NH₃ and two alkanes, which it binds too weakly or not at all. In rev-vdW-DF2, 7 differences between them of over 0.2 eV (0.61 on average) were 25% off, and 100% had the right sign. So rev-vdW-DF2 missed our pass mark (0.2 eV and 25%, with differences under 50% off and 85% right in sign). Trends between faces are barely tested. No measured case had a halogen, a precursor or a large ligand, or was on Mo or a compound.", "That check is of clean faces. Among spectators only two values were checked, water's binding among O on Ru and CO's barrier to burning among O on Rh (with 0.44 of a layer, against the measured 0.5), and the mean absolute error was 0.18 eV (20% of the mean size) in rev-vdW-DF2, 0.33 (37%) in r²SCAN+rVV10, 0.18 (21%) in optB88-vdW and 0.27 (30%) in RPBE. These are too few for a pass.", "A lower arrangement may exist. A fragment that is no step's reactant has seldom had such a start.", "Of 161 random states and tops on covered faces, a search twice as long from another seed found one lower by over 0.1 eV for 29 (18%), by 1.12 eV at most, and only a higher one for 25. It found one for 1 of the 2 that had none.", "In 14 random cases with no spin in the narrower cells, VASP's r²SCAN+rVV10 gave the saddles' heights over their two ends within 0.008 eV of this program's on average (1.0% of their mean size), and 0.04 eV at worst."], "search": "The learned potential PET-MAD relaxed 56 starts, and then 32 changes to the lowest. Another learned potential relaxed the lowest again. DFT relaxed 4 of the proposed structures.", "reaction": "PF3(g) → PF3*", "its_energy_eV": {"covered": {"rev-vdW-DF2": -1.71, "r²SCAN+rVV10": -2.17, "optB88-vdW": -1.74, "RPBE": -0.87, "range": "1.30 eV, 80% of their mean size (0.46 eV without RPBE)", "signs": "agree"}, "clean": {"rev-vdW-DF2": -1.81, "r²SCAN+rVV10": -2.28, "optB88-vdW": -1.81, "RPBE": -1.2}}, "rise_from_the_clean_face_eV": {"rev-vdW-DF2": 0.1, "r²SCAN+rVV10": 0.1, "optB88-vdW": 0.07, "RPBE": 0.33, "range": "0.26 eV, 173% of their mean size (0.03 eV without RPBE)", "signs": "agree"}, "in_rev-vdW-DF2": {"bonded": "P to 1 Rh", "bonded_on_the_clean_face": "P to 1 Rh", "bonds_to_the_slab_Å": {"P2–Rh(s)": [2.13]}, "own_bonds_Å": {"F1–P2": 1.59, "P2–F3": 1.59, "P2–F4": 1.59}, "bader_charge_e": 0.01, "bader_charges_e": {"F1": -0.81, "P2": 2.43, "F3": -0.81, "F4": -0.81}, "work_function_eV": {"the_layer_alone": 4.45, "with_it": 4.67}, "wavenumbers_cm-1": "51 52 57 187 188 210 350 351 493 792 792 795", "to_the_nearest_spectators_Å": ["P2–I(l) 4.14", "P2–I(l) 4.15", "P2–I(l) 4.15"], "structure_Å": "F1 0.00 0.00 3.09; P2 1.35 -0.19 2.29; F3 2.19 0.89 3.09; F4 1.87 -1.45 3.09; Rh(s) 1.36 -0.19 0.16; I(l) -1.38 -3.30 2.15; I(l) 0.04 3.75 2.16; I(l) 5.42 -1.01 2.15"}, "run_times": ["a search for a fragment's layers with the learned potential PET-MAD (74 atoms): 710 s on 16 vCPUs (AMD EPYC).", "anneals by molecular dynamics, and relaxations with a learned potential, and not DFT (68 atoms): 116 s on one shared H100.", "relaxations with a learned potential, and not DFT, 2 runs (68 to 72 atoms): 1 to 2 s each on one shared H100.", "rev-vdW-DF2 relaxation of a slab in our DFT code, 8 runs (68 to 72 atoms): 39 to 138 s each on 16 vCPUs (AMD EPYC, Intel Xeon).", "rev-vdW-DF2 single point on a slab in our DFT code, with a search for lower electronic states, 3 runs (68 to 72 atoms): 21 to 324 s each on 16 vCPUs (AMD EPYC).", "a search for a fragment's poses with the learned potential PET-MAD (68 atoms): 585 s on 16 vCPUs (AMD EPYC).", "a search for a fragment's poses among spectators with the learned potential PET-MAD (72 atoms): 277 s on 16 vCPUs (AMD EPYC).", "r²SCAN+rVV10 single point on a slab in our DFT code, with a search for lower electronic states, 2 runs (68 to 72 atoms): 128 to 183 s each on 16 vCPUs (AMD EPYC).", "optB88-vdW single point on a slab in our DFT code, with a search for lower electronic states, 2 runs (68 to 72 atoms): 46 to 70 s each on 16 vCPUs (AMD EPYC).", "RPBE single point on a slab in our DFT code, with a search for lower electronic states, 2 runs (68 to 72 atoms): 33 to 63 s each on 16 vCPUs (AMD EPYC, Intel Xeon).", "rev-vdW-DF2 force constants of an adsorbate by finite differences in our DFT code (72 atoms): 333 s on 16 vCPUs (AMD EPYC)."]}